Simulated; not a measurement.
{"material": "amorphous SiO₂/largely crystalline HfO₂ with an oxide layer of 50% Mo and 50% Tm", "family": "dipole layers between amorphous silica and largely crystalline hafnia", "design": {"dopant": "Mo", "codopant": "Tm", "share": 50}, "added_cations_1e14_per_cm2": {"Mo": 3.63, "Tm": 3.63}, "method": "Learned potentials made this structure. NEP89 quenched the two films, and PET-MAD relaxed them, and then, with every mass set to 25 u, melted the middle of the stack at 5000 K, held it at 3200 K for 4.5 ps, cooled it to 1400 K in 9 ps and then to 100 K, and relaxed it. r²SCAN in our DFT code at 500 eV (PAW, Γ point, dipole correction) then relaxed it for up to 12 steps, towards 0.12 eV/Å. Atoms tagged 0 stayed where the potentials put them, and those tagged 2 moved as one body. The undoped stacks' and crystalline oxides' values were calculated beforehand in our DFT code, with the same PAW files. A threshold shift is the vacuum step of a blank, which is the same stack with a layer of HfO₂, less this stack's. The learned potential is poor for open 4f shells, so it melted Lu in place of Tm, and only the DFT relaxation tells the two apart. There Tm is trivalent, with its 4f electrons held in the core, so their levels are left out of the gap.", "check_against_measurements": "This method missed its check: for six elements, differences between mean shifts were 0.32 V off, where 0.25 was allowed and predicting no change gives 0.44. That supports a large change's direction, and not its size. The other quantities are unchecked. No measured shift was compared for Mo. No measured shift was compared for Tm.", "limits": "There is no silicon channel, gate metal or fixed charge, and the layer was put at the interface by hand. The potentials have no explicit long-range electrostatics. PET-MAD's energies favour large dipoles more than r²SCAN's do, so it probably exaggerates differences between layers. The slab's free faces can set its gap. The melt's height is fixed by an assumed volume for each oxide, which the added thickness mostly repeats.", "note": "This is one small glass. Its step scatters from glass to glass by 0.6 to 1.2 V, depending on the layer, so only the mean of many is a prediction. A state's shares are as our DFT code divides it among the atoms, and another division would give other shares.", "caution": "Some of these results are doubtful; see the notes after them.", "zero_of_the_shifts": "The blank only adds HfO₂ to HfO₂, which should shift nothing, yet its vacuum step lies 0.26 ± 0.05 V from that of the stack with no layer, for an unknown cause. So the zero of these shifts is unsure by about that much, and those from the blank were mostly more negative than the measured ones. This layer's mean shift is negative from the blank and positive from the stack with no layer, so the calculation doesn't show which way it moves a threshold.", "threshold_shift_of_all_cells_V": {"mean": -0.023, "standard_error": 0.073, "cells": 126, "mean_from_the_stack_with_no_layer": 0.239}, "r2SCAN": {"vacuum_step_hafnia_less_silica_eV": 0.003, "slab_gap_eV": 1.891, "highest_filled_state_shares": {"O": 0.96, "Si": 0.0, "Hf": 0.04, "Tm": 0.0, "Mo": 0.0}, "lowest_empty_state_shares": {"O": 0.4, "Si": 0.0, "Hf": 0.03, "Tm": 0.0, "Mo": 0.56}, "threshold_shift_V": -0.55, "largest_force_left_eV_per_angstrom": 0.299, "dopants": {"Mo": {"effective_coordination_number": 3.96, "oxygen_bond_angstrom": 1.781, "share_of_its_oxygens_on_Si": 0.06, "share_of_its_oxygens_on_Hf": 0.53}, "Tm": {"effective_coordination_number": 5.02, "oxygen_bond_angstrom": 2.184, "share_of_its_oxygens_on_Si": 0.5, "share_of_its_oxygens_on_Hf": 0.5}}, "Si_O_Si_bridges": 41, "oxygens_on_one_Si": 14, "O_O_bonds": 0}, "structure_from_the_learned_potentials": {"cell_angstrom": [10.5, 10.5, 30.0], "elements": "O O Si Si O O O O O Si O O O Si Si Si O O Si O Si O O Si O Si O Si O O O O O O O Si Si O Si O Si Si Si O O O Si Si O Si O O O O Si O O Si O O O O O O Si O O O O O Si O Hf O O O O Hf Hf Hf O O O O O Hf O Hf O Hf O O O O Hf Hf O O Hf O O O Hf Hf Hf O O O O Hf O O Hf O O Hf Hf O O O O O O O O Hf O Hf O O O O Hf O O O Hf Hf O Hf O O Hf O O Tm O O Mo Tm O O Tm O Mo O O O Tm O O O O O O O O Mo Mo O", "tags": "01011100010100111110101100111011011000000010000101000001101110110101001122121222111121212111222212121112122211222112112212211112111212212221121211111111111111111111111111", "positions_angstrom": [[4.548, 9.423, 6.264], [9.884, 3.526, 9.293], [1.286, 8.733, 8.873], [0.359, 2.319, 9.81], [3.682, 0.484, 10.37], [3.006, 9.393, 12.493], [8.358, 1.677, 8.434], [8.595, 7.397, 7.727], [8.01, 4.345, 7.539], [5.033, 7.08, 9.93], [7.079, 8.586, 5.774], [9.986, 1.48, 10.925], [4.397, 6.359, 8.651], [4.321, 5.8, 7.154], [1.037, 5.4, 12.578], [3.244, 9.551, 10.906], [8.327, 9.181, 9.839], [7.389, 5.649, 12.674], [10.301, 6.835, 10.431], [0.946, 1.65, 8.416], [8.006, 7.774, 9.166], [2.76, 8.645, 8.185], [5.964, 1.44, 9.682], [5.97, 6.523, 12.612], [8.089, 6.135, 5.548], [7.242, 4.876, 6.195], [1.685, 6.742, 13.131], [4.374, 1.809, 9.761], [0.393, 7.926, 18.422], [6.336, 0.711, 5.292], [4.211, 8.384, 10.385], [2.208, 4.302, 12.62], [6.229, 2.314, 7.331], [10.284, 8.002, 11.619], [6.444, 7.509, 9.315], [0.662, 1.818, 6.805], [0.393, 9.435, 6.198], [3.767, 2.085, 8.266], [6.037, 2.273, 5.734], [2.039, 2.406, 6.229], [8.977, 3.139, 8.003], [6.831, 1.205, 8.332], [9.799, 1.094, 12.481], [0.237, 0.528, 5.899], [6.647, 10.227, 7.711], [4.456, 2.57, 5.593], [3.451, 2.866, 6.848], [9.388, 8.284, 15.162], [1.895, 8.942, 5.756], [2.745, 2.99, 11.783], [9.952, 2.892, 6.72], [6.951, 3.549, 5.222], [3.434, 4.455, 7.131], [9.718, 8.455, 5.605], [8.378, 7.651, 6.14], [6.347, 8.072, 12.548], [1.616, 2.817, 10.635], [3.227, 8.516, 6.611], [0.558, 0.204, 12.999], [10.093, 5.06, 13.401], [5.716, 4.089, 15.996], [3.613, 6.975, 6.284], [5.743, 1.525, 14.39], [5.184, 6.114, 11.241], [6.135, 9.835, 6.214], [8.711, 6.651, 10.184], [0.512, 7.299, 9.049], [4.1, 3.008, 10.841], [0.296, 9.447, 7.811], [5.799, 5.492, 6.588], [8.6, 5.782, 13.741], [1.68, 9.331, 10.338], [1.49, 0.089, 23.248], [5.325, 8.843, 22.769], [3.041, 10.343, 15.729], [0.121, 0.092, 24.721], [1.615, 7.034, 21.01], [9.327, 1.838, 24.348], [1.489, 7.089, 23.247], [9.327, 8.837, 24.351], [6.613, 3.707, 21.197], [6.872, 7.033, 21.02], [7.302, 2.324, 19.09], [8.782, 7.425, 13.886], [5.37, 7.092, 24.727], [1.075, 8.733, 20.164], [8.182, 0.088, 24.777], [2.565, 5.291, 20.204], [2.602, 1.839, 22.964], [8.004, 5.154, 20.682], [6.834, 0.053, 21.102], [8.436, 0.183, 12.641], [0.122, 7.091, 24.722], [8.181, 3.589, 24.775], [4.074, 8.837, 24.352], [6.738, 7.089, 23.253], [0.384, 8.675, 14.727], [0.074, 5.344, 22.764], [6.061, 1.86, 20.67], [7.85, 1.839, 22.965], [0.703, 2.522, 18.836], [9.473, 1.134, 20.65], [5.856, 6.867, 18.969], [1.489, 3.589, 23.247], [10.14, 6.113, 17.886], [8.181, 7.088, 24.778], [5.37, 0.09, 24.726], [7.85, 5.34, 22.964], [5.58, 1.75, 17.197], [2.38, 1.943, 20.138], [7.852, 8.838, 22.965], [5.37, 3.59, 24.727], [4.074, 5.338, 24.353], [7.082, 8.602, 18.845], [3.211, 5.156, 16.305], [4.074, 1.837, 24.354], [1.877, 3.716, 17.293], [3.141, 3.7, 18.908], [0.075, 8.843, 22.765], [5.324, 5.343, 22.77], [9.246, 3.744, 20.306], [0.121, 3.59, 24.72], [2.929, 3.59, 24.775], [8.513, 9.611, 15.537], [5.402, 6.894, 16.975], [1.219, 8.647, 12.924], [4.282, 1.532, 20.16], [6.739, 0.088, 23.254], [8.959, 6.383, 19.46], [7.998, 2.471, 15.952], [3.264, 2.636, 15.746], [2.93, 0.088, 24.776], [7.16, 3.54, 17.533], [0.074, 1.844, 22.762], [2.603, 8.839, 22.961], [1.646, 0.114, 20.826], [9.326, 5.338, 24.349], [6.738, 3.589, 23.253], [5.323, 1.844, 22.769], [9.667, 3.611, 15.494], [9.051, 4.091, 17.571], [2.928, 7.088, 24.774], [7.773, 8.852, 20.696], [2.602, 5.339, 22.963], [3.271, 7.712, 15.434], [1.833, 1.219, 14.52], [2.723, 9.042, 18.674], [2.643, 1.276, 18.062], [9.45, 2.12, 19.314], [7.819, 0.887, 14.617], [5.091, 6.118, 13.964], [0.613, 10.159, 17.08], [9.151, 9.258, 17.866], [0.5, 4.964, 16.299], [5.028, 2.46, 15.723], [2.874, 1.903, 12.926], [9.522, 2.177, 13.706], [6.726, 5.096, 18.872], [8.174, 8.755, 11.856], [9.241, 7.42, 16.52], [4.172, 6.393, 19.737], [1.288, 5.31, 18.682], [0.542, 5.552, 11.037], [9.06, 0.888, 18.042], [0.771, 2.442, 15.937], [1.924, 3.609, 21.162], [8.26, 5.065, 15.106], [4.277, 6.387, 15.642], [2.322, 10.194, 17.363], [9.568, 9.184, 20.08]]}, "structure_after_r2SCAN": {"cell_angstrom": [10.5, 10.5, 30.0], "elements": "O O Si Si O O O O O Si O O O Si Si Si O O Si O Si O O Si O Si O Si O O O O O O O Si Si O Si O Si Si Si O O O Si Si O Si O O O O Si O O Si O O O O O O Si O O O O O Si O Hf O O O O Hf Hf Hf O O O O O Hf O Hf O Hf O O O O Hf Hf O O Hf O O O Hf Hf Hf O O O O Hf O O Hf O O Hf Hf O O O O O O O O Hf O Hf O O O O Hf O O O Hf Hf O Hf O O Hf O O Tm O O Mo Tm O O Tm O Mo O O O Tm O O O O O O O O Mo Mo O", "tags": "01011100010100111110101100111011011000000010000101000001101110110101001122121222111121212111222212121112122211222112112212211112111212212221121211111111111111111111111111", "positions_angstrom": [[4.548, 9.423, 6.264], [9.888, 3.511, 9.298], [1.286, 8.733, 8.873], [0.41, 2.335, 9.805], [3.701, 0.484, 10.288], [3.174, 9.438, 12.468], [8.358, 1.677, 8.434], [8.595, 7.397, 7.727], [8.01, 4.345, 7.539], [5.089, 7.05, 9.917], [7.079, 8.586, 5.774], [10.14, 1.401, 10.897], [4.397, 6.359, 8.651], [4.321, 5.8, 7.154], [1.168, 5.436, 12.482], [3.357, 9.557, 10.875], [8.372, 9.153, 9.837], [7.481, 5.561, 12.712], [10.291, 6.771, 10.399], [0.946, 1.65, 8.416], [8.021, 7.752, 9.174], [2.76, 8.645, 8.185], [5.987, 1.45, 9.683], [6.111, 6.494, 12.557], [8.089, 6.135, 5.548], [7.242, 4.876, 6.195], [1.935, 6.786, 12.819], [4.404, 1.829, 9.742], [1.225, 7.946, 18.082], [6.336, 0.711, 5.292], [4.284, 8.368, 10.358], [2.273, 4.285, 12.601], [6.229, 2.314, 7.331], [10.298, 7.939, 11.573], [6.459, 7.501, 9.243], [0.662, 1.818, 6.805], [0.393, 9.435, 6.198], [3.767, 2.085, 8.266], [6.037, 2.273, 5.734], [2.039, 2.406, 6.229], [8.977, 3.139, 8.003], [6.831, 1.205, 8.332], [10.067, 1.112, 12.49], [0.237, 0.528, 5.899], [6.647, 10.227, 7.711], [4.456, 2.57, 5.593], [3.451, 2.866, 6.848], [9.622, 8.163, 15.076], [1.895, 8.942, 5.756], [2.818, 2.996, 11.75], [9.952, 2.892, 6.72], [6.951, 3.549, 5.222], [3.434, 4.455, 7.131], [9.718, 8.455, 5.605], [8.378, 7.651, 6.14], [6.472, 8.036, 12.418], [1.681, 2.859, 10.596], [3.227, 8.516, 6.611], [0.811, 0.214, 13.018], [10.267, 5.158, 13.41], [6.154, 3.893, 16.053], [3.613, 6.975, 6.284], [6.229, 1.628, 14.266], [5.291, 6.064, 11.208], [6.135, 9.835, 6.214], [8.706, 6.59, 10.15], [0.512, 7.299, 9.049], [4.158, 3.046, 10.789], [0.296, 9.447, 7.811], [5.799, 5.492, 6.588], [8.694, 5.732, 13.776], [1.746, 9.27, 10.372], [2.339, -0.01, 22.997], [6.174, 8.744, 22.518], [4.159, 10.547, 15.599], [0.971, -0.006, 24.47], [2.44, 6.941, 20.754], [10.176, 1.74, 24.098], [2.338, 6.99, 22.996], [10.176, 8.738, 24.1], [7.498, 3.6, 20.944], [7.671, 6.988, 20.802], [8.082, 2.321, 18.772], [8.778, 7.382, 13.899], [6.219, 6.993, 24.476], [1.972, 8.654, 19.899], [9.031, -0.01, 24.526], [3.331, 5.182, 19.966], [3.451, 1.74, 22.714], [8.834, 5.122, 20.492], [7.72, -0.053, 20.845], [8.714, 0.196, 12.722], [0.972, 6.993, 24.471], [9.031, 3.49, 24.525], [4.923, 8.738, 24.101], [7.588, 6.99, 23.002], [0.566, 8.46, 14.467], [0.924, 5.246, 22.513], [6.929, 1.758, 20.424], [8.699, 1.74, 22.714], [1.489, 2.454, 18.589], [10.2, 1.145, 20.378], [6.642, 6.901, 18.885], [2.338, 3.49, 22.997], [10.869, 6.129, 17.727], [9.03, 6.989, 24.527], [6.219, -0.008, 24.475], [8.7, 5.241, 22.713], [6.213, 1.401, 17.018], [3.211, 1.824, 19.876], [8.702, 8.739, 22.714], [6.22, 3.492, 24.476], [4.923, 5.239, 24.102], [7.947, 8.584, 18.667], [3.799, 5.27, 16.296], [4.924, 1.739, 24.103], [2.433, 3.68, 17.105], [3.841, 3.578, 18.587], [0.924, 8.744, 22.514], [6.173, 5.245, 22.519], [10.079, 3.742, 20.003], [0.971, 3.491, 24.469], [3.778, 3.491, 24.525], [8.909, 9.544, 15.538], [6.057, 6.913, 16.844], [1.347, 8.666, 12.694], [5.138, 1.543, 19.905], [7.588, -0.011, 23.003], [9.862, 6.466, 19.429], [8.669, 2.5, 15.902], [3.684, 2.63, 15.692], [3.779, -0.01, 24.525], [7.847, 3.658, 17.316], [0.924, 1.745, 22.512], [3.452, 8.74, 22.71], [2.506, 0.008, 20.615], [10.175, 5.24, 24.099], [7.587, 3.49, 23.002], [6.172, 1.745, 22.518], [10.25, 3.696, 15.287], [9.769, 4.176, 17.382], [3.778, 6.99, 24.524], [8.728, 8.764, 20.472], [3.451, 5.24, 22.712], [3.706, 7.977, 15.824], [2.322, 1.058, 14.582], [3.611, 8.845, 18.484], [3.329, 0.872, 17.953], [10.202, 2.121, 19.033], [8.227, 0.904, 14.725], [5.25, 6.252, 13.956], [1.597, 10.041, 16.392], [10.015, 9.285, 17.635], [1.15, 5.014, 16.042], [5.466, 2.27, 15.734], [3.019, 1.886, 12.846], [9.836, 2.285, 13.59], [7.569, 5.188, 18.706], [8.291, 8.825, 11.886], [9.725, 7.331, 16.447], [4.972, 6.251, 19.545], [1.996, 5.264, 18.489], [0.543, 5.486, 10.979], [9.935, 0.884, 17.723], [1.217, 2.437, 15.768], [2.748, 3.496, 20.905], [8.515, 4.998, 15.161], [4.722, 6.59, 15.71], [3.246, 9.879, 17.026], [10.486, 9.216, 19.801]]}, "notes_on_the_results": {"known_limit": "Where our DFT code holds a lanthanide's 4f shell in the core, it uses pslibrary's PAW files with an added f projector. That projector was set by agreement with VASP, so a repeat in VASP isn't wholly independent. "}, "run_times": ["melt and quench of 2 cells with the learned potential PET-MAD, 64 runs (170 atoms): 2,460 to 6,256 s each on 4 vCPUs (AMD EPYC, Intel Xeon).", "r²SCAN relaxation in our DFT code, 127 runs (170 atoms): 142 to 1,276 s each on 16 vCPUs (AMD EPYC, Intel Xeon).", "HSE06 single point in our DFT code, 4 runs (170 atoms): 620 to 1,234 s each on 16 vCPUs (AMD EPYC, Intel Xeon)."]}